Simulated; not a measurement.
{"formula": "YCrSnO6", "space_group": "Cc", "property": "Mössbauer parameters", "of": {"nucleus": "119Sn"}, "method": {"name": "r²SCAN", "program": "dft", "known_error": "In our tests its isomer shifts missed 27 measured ones by 0.12 mm/s on average, and its splittings were typically a quarter off, and too large for tin(II)."}, "notes": ["The parameters are for atoms at rest. Velocities are for the γ ray of 23.87 keV. They are calculated without the U, on the structure and in the magnetic order that r²SCAN+U gave. The splitting has the sign of eQVzz, for the excited level's tabulated quadrupole moment Q of −132 mb (Stone, IAEA, INDC(NDS)-0833, 2021).", "The hyperfine field rests on the calculated magnetic order, leaves out its orbital and dipolar parts, and isn't given as a value. At Sb in Pd₂MnSb it was 15% too large (Phys. Rev. C 13, OSTI 7362589).", "The isomer shift is against CaSnO₃ or SnO₂, from the density at the nucleus by a straight line that is fitted to the measured shifts of 27 sites. How well it ranks similar crystals hasn't been tested.", "Spin–orbit coupling is left out, which can move the gradients at and beside Sn. In our tests it moved some heavy elements' by next to nothing, and Bi's in Bi₂Se₃ by over half.", "The gradients are those of the magnetic state, whose order, uneven filling of the orbitals or slight distortion can give a site a gradient or an asymmetry that the structure's symmetry forbids.", "The remaining notes are on the crystal's structure and ground state.", "r²SCAN+U can choose the wrong magnetic order, or give one to a crystal that really has none.", "With a U, an order of the d orbitals can distort a crystal far more than it really does."], "caution": "The crystal's structure or ground state is in some doubt; see the notes after the results.", "values": {"sites": {"Sn": {"isomer_shift_mm_per_s": 0.2, "quadrupole_splitting_mm_per_s": 0.82, "Vzz_1e21_V_per_m2": -9.46, "asymmetry": 0.54, "Vzz_axis": "towards a neighbouring O", "contact_hyperfine_field_T": null}}}, "structure": {"cell": {"a": 5.182, "b": 8.875, "c": 9.619, "beta": 90.51}, "sites": [["Y", "4a", 0, 0.0051, 0], ["Cr", "4a", 0.0004, 0.3311, 0.2506], ["Sn", "4a", 0.4901, 0.1681, 0.2478], ["O", "4a", 0.1184, 0.4821, 0.3598], ["O", "4a", 0.1503, 0.1857, 0.3591], ["O", "4a", 0.1812, 0.1759, 0.8609], ["O", "4a", 0.2841, 0.3285, 0.1383], ["O", "4a", 0.3277, 0.3064, 0.6386], ["O", "4a", 0.3453, 0.0068, 0.6381]], "relaxed_in": "r²SCAN+U (U = 1 eV on Cr)", "starting_structure": "a calculated one from the Open Quantum Materials Database"}, "ground_state": {"method": "r²SCAN+U", "program": "dft", "energy_above_hull_meV_per_atom": 173, "magnetic_order": "ferromagnetic"}, "notes_on_the_results": {"notes": ["At Sn the calculation gives a contact hyperfine field of +24.3 T, counted as positive along the crystal's net spin moment.", "By Löwdin's projections, Sn's valence shell holds 0.82 s and 1.46 p electrons, of which the p orbital along the axis of Vzz holds 0.50 electrons, and the two across it 0.48 each on average. These counts move charge from anions to cations, so they compare only between sites with like neighbours, and to about 0.03 electron. In our tests an imbalance of under 0.2 electron followed the gradient poorly. In a few test crystals an s electron was worth about +3.6 mm/s of shift, and a p electron −0.4.", "The remaining notes are on the crystal's structure and ground state.", "The crystal's relaxation began in space group P-31c with 18 atoms in the primitive cell, and didn't keep that symmetry.", "The electrons with a U may settle in several states, and this is the lowest that a search found in this cell.", "In our tests on oxides of tetravalent or pentavalent Cr, so narrow a gap in r²SCAN with a U was typically a quarter of HSE06's. So it may be several times too narrow, though the only one that we could set against measurement was too wide."]}, "run_times": {"this_property": ["r²SCAN single point (18 atoms, 48 k-points, spin-polarised): 42 s on 4 vCPUs (AMD EPYC).", "r²SCAN single point, 2 runs (18 atoms, 180 k-points, spin-polarised): 40 to 41 s each on 16 vCPUs (AMD EPYC).", "r²SCAN single point with electric field gradients (18 atoms, 180 k-points, spin-polarised): 68 s on 16 vCPUs (Intel Xeon).", "Together these used 43 vCPU-minutes."]}}